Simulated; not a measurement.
{"formula": "Tl2Ca2O5", "space_group": "Cmc2_1", "property": "electric field gradients and quadrupole couplings", "method": {"name": "r²SCAN", "program": "dft", "known_error": "In our tests on 74 crystals, 83 quadrupole couplings of various elements lay typically 10% from the measured ones, and within 25% four times in five, though small ones can be far off."}, "notes": ["The gradients are for atoms at rest. Vzz is the tensor's principal value of largest size. A coupling is the size of eQVzz/h, for the isotope's tabulated quadrupole moment Q (Stone, IAEA, INDC(NDS)-0833, 2021). A site's number counts its element's sites in the structure's order.", "Spin–orbit coupling is left out, which can move the gradients at and beside Tl. In our tests it moved some heavy elements' by next to nothing, and Bi's in Bi₂Se₃ by over half.", "We haven't compared a gradient at Tl1 and Tl2 with measurement, so the known error doesn't cover it.", "The remaining notes are on the crystal's structure and ground state.", "The gap in r²SCAN is typically 20 to 30% too narrow, by our tests."], "caution": "Some of these results are doubtful; see the notes after them.", "values": {"sites": {"Tl1": {"Vzz_1e21_V_per_m2": -38.5, "asymmetry": 0.08}, "Tl2": {"Vzz_1e21_V_per_m2": -35.2, "asymmetry": 0.02}, "Ca1": {"Vzz_1e21_V_per_m2": -1.88, "asymmetry": 0.47, "isotope": "43Ca", "quadrupole_coupling_size_MHz": 1.86, "highest_NQR_line_MHz": 0.389}, "Ca2": {"Vzz_1e21_V_per_m2": 3.28, "asymmetry": 0.98, "isotope": "43Ca", "quadrupole_coupling_size_MHz": 3.23, "highest_NQR_line_MHz": 0.62}, "O1": {"Vzz_1e21_V_per_m2": 10.8, "asymmetry": 0.09, "Vzz_axis": "towards a neighbouring Tl", "isotope": "17O", "quadrupole_coupling_size_MHz": 6.7, "highest_NQR_line_MHz": 2.01}, "O2": {"Vzz_1e21_V_per_m2": 5.32, "asymmetry": 0.3, "Vzz_axis": "at 13° to its shortest bond (to Tl)", "isotope": "17O", "quadrupole_coupling_size_MHz": 3.29, "highest_NQR_line_MHz": 0.971}, "O3": {"Vzz_1e21_V_per_m2": 11.4, "asymmetry": 0.02, "Vzz_axis": "towards a neighbouring Tl", "isotope": "17O", "quadrupole_coupling_size_MHz": 7.04, "highest_NQR_line_MHz": 2.11}, "O4": {"Vzz_1e21_V_per_m2": 5.2, "asymmetry": 0.05, "Vzz_axis": "at 12° to its shortest bond (to Tl)", "isotope": "17O", "quadrupole_coupling_size_MHz": 3.22, "highest_NQR_line_MHz": 0.965}, "O5": {"Vzz_1e21_V_per_m2": -7.25, "asymmetry": 0.17, "Vzz_axis": "towards a neighbouring Ca", "isotope": "17O", "quadrupole_coupling_size_MHz": 4.49, "highest_NQR_line_MHz": 1.34}}}, "structure": {"cell": {"a": 3.365, "b": 11.243, "c": 13.436}, "sites": [["Tl", "4a", 0, 0.0117, 0], ["Tl", "4a", 0, 0.2613, 0.3827], ["Ca", "4a", 0, 0.284, 0.1085], ["Ca", "4a", 0, 0.4701, 0.757], ["O", "4a", 0, 0.0709, 0.6417], ["O", "4a", 0, 0.0905, 0.8539], ["O", "4a", 0, 0.171, 0.2466], ["O", "4a", 0, 0.338, 0.5341], ["O", "4a", 0, 0.3753, 0.9414]], "relaxed_in": "r²SCAN", "starting_structure": "a calculated one from the Materials Project"}, "ground_state": {"method": "r²SCAN", "program": "dft", "energy_above_hull_meV_per_atom": 0, "magnetic_order": "none"}, "notes_on_the_results": {"notes": ["By Löwdin's projections, O1's p orbital along the axis of Vzz holds 1.48 electrons, and the two across it 1.75 each on average; O3's p orbital along the axis of Vzz holds 1.48 electrons, and the two across it 1.76 each on average; O5's p orbital along the axis of Vzz holds 1.79 electrons, and the two across it 1.59 each on average. These counts move charge from anions to cations, so they compare only between sites with like neighbours, and to about 0.03 electron. In our tests such counts followed large changes of a gradient, but not always those of about 10%.", "Where the asymmetry is near 1, Vzz's sign and axis say little."]}, "run_times": {"this_property": ["r²SCAN single point with electric field gradients (18 atoms, 225 k-points): 9 s on 16 vCPUs (Intel Xeon).", "r²SCAN single point (18 atoms, 225 k-points): 22 s on 16 vCPUs (Intel Xeon).", "Together these used 8.3 vCPU-minutes."]}}